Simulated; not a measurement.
{"formula": "ZrSe2", "space_group": "P6_3mc", "property": "lattice thermal conductivity", "of": {"temperature_K": 600}, "method": {"name": "the phonons' Boltzmann equation with three-phonon, four-phonon and isotope scattering, and wave-like tunnelling between branches, on forces from r²SCAN+rVV10", "program": "The DFT code, phono3py 4.13 and FourPhonon 1.3, with our own scripts for the force constants", "known_error": "In our test of r²SCAN+rVV10 near 300 K on 14 crystals of layers or chains, and none of molecules, it was typically a factor of 1.4 from the measured value, and mostly too high."}, "notes": ["The conductivity is a mean over directions, for the perfect lattice as it is at 0 K, whether or not that survives to this temperature.", "The force constants were fitted to the forces in 124 randomly displaced supercells, with Born charges found by perturbation theory with r²SCAN.", "The strongest bonds set the cubic forces' share, which says little of a loosely held atom.", "The carriers' medians are weighted by the heat that each mode carries, and that of the free path needn't be the product of the other two. These medians follow whichever modes still carry the heat, so more scattering can raise them.", "Branches are counted from the lowest at each wavevector.", "The phonons' mesh has 1,805 wavevectors, and a listed mode's share of the heat is that of all its equivalent wavevectors together. The modes nearest Γ also stand for the longer waves that the mesh misses, so their shares, and those of the lowest frequencies, depend on the mesh.", "Tunnelling between branches is in the conductivity, and is left out of the shares of the heat and of the medians.", "The grains' walls are taken to scatter every phonon.", "An element's sites are numbered in the order in which the structure lists them.", "Wavevectors q are in the reciprocal axes of the conventional cell."], "caution": "Some of these results are doubtful; see the notes after them.", "values": {"conductivity_W_per_m_K": 3.2, "conductivity_by_axis_W_per_m_K": null, "isotopically_pure_conductivity_W_per_m_K": 3.2, "conductivity_in_100_nm_grains_W_per_m_K": 2.4, "frequency_below_which_heat_is_carried_in_100_nm_grains_cm-1": {"50%": 62, "90%": 135}, "percent_of_heat_by_the_lowest_three_branches_in_100_nm_grains": 36, "lattice_thermal_diffusivity_mm2_per_s": 2.0, "isochoric_heat_capacity_MJ_per_m3_K": 1.57, "heat_carriers": {"median_free_path_nm": 22, "median_speed_km_per_s": 2.6, "median_lifetime_ps": 6.0, "percent_of_heat_capacity_that_carries_half_the_heat": 2.1}, "frequency_below_which_heat_is_carried_cm-1": {"50%": 49, "90%": 125}, "percent_of_heat_by_frequency_cm-1": {"0 to 20": 13, "20 to 40": 26, "40 to 60": 19, "60 to 80": 12, "80 to 100": 12, "100 to 120": 6, "120 to 140": 4, "140 to 160": 1, "160 to 180": 2, "over 180": 4}, "percent_of_heat_by_branch": {"1": 15, "2": 13, "3": 11, "4": 17, "5": 21, "6": 14, "7 to 18": 9}, "modes_that_carry_the_most_heat": [{"branch": 4, "at": "q = (1/19, 0, 1/5)", "equivalent_wavevectors": 12, "frequency_cm-1": 26, "speed_km_per_s": 4.3, "lifetime_ps": 22, "percent_of_heat": 4.2}, {"branch": 4, "at": "q = (1/19, 0, 0)", "equivalent_wavevectors": 6, "frequency_cm-1": 25, "speed_km_per_s": 4.6, "lifetime_ps": 36, "percent_of_heat": 4.0}, {"branch": 2, "at": "q = (1/19, 0, 0)", "equivalent_wavevectors": 6, "frequency_cm-1": 15, "speed_km_per_s": 2.8, "lifetime_ps": 72, "percent_of_heat": 2.9}, {"branch": 1, "at": "q = (1/19, 0, 0)", "equivalent_wavevectors": 6, "frequency_cm-1": 1, "speed_km_per_s": 2.6, "lifetime_ps": 43, "percent_of_heat": 2.5}, {"branch": 2, "at": "q = (1/19, 0, 1/5)", "equivalent_wavevectors": 12, "frequency_cm-1": 16, "speed_km_per_s": 2.6, "lifetime_ps": 35, "percent_of_heat": 2.4}, {"branch": 5, "at": "q = (1/19, 1/19, 1/5)", "equivalent_wavevectors": 12, "frequency_cm-1": 44, "speed_km_per_s": 4.3, "lifetime_ps": 11, "percent_of_heat": 1.6}, {"branch": 5, "at": "q = (2/19, 1/19, 1/5)", "equivalent_wavevectors": 24, "frequency_cm-1": 64, "speed_km_per_s": 4.0, "lifetime_ps": 6.5, "percent_of_heat": 1.4}, {"branch": 5, "at": "q = (2/19, 1/19, 2/5)", "equivalent_wavevectors": 24, "frequency_cm-1": 64, "speed_km_per_s": 3.9, "lifetime_ps": 6.2, "percent_of_heat": 1.3}], "heat_capacity_weighted_anharmonic_linewidth_percent_of_frequency": 5.0, "cubic_forces_at_classical_thermal_displacements_percent_of_harmonic": 26, "four_phonon_percent_of_heat_carrying_phonons_scattering": 11, "tunnelling_percent_of_conductivity": 4}, "structure": {"cell": {"a": 3.791, "c": 12.539}, "sites": [["Zr", "2b", "1/3", "2/3", 0], ["Se", "2a", 0, 0, 0.1252], ["Se", "2b", "1/3", "2/3", 0.3752]], "relaxed_in": "r²SCAN+rVV10", "starting_structure": "a calculated one from the Open Quantum Materials Database"}, "ground_state": {"method": "r²SCAN+rVV10", "program": "dft", "energy_above_hull_meV_per_atom": 6, "magnetic_order": "none"}, "notes_on_the_results": {"notes": ["The values by direction aren't settled, since the mesh of phonons is too coarse for them.", "The conductivity would be 17% higher without four-phonon scattering, and 14% lower in the relaxation-time approximation.", "Our own correction for the longest sound waves, which phono3py's mesh samples poorly, gives 7% of the conductivity.", "Tunnelling isn't calculated again for the mean values without four-phonon scattering, with one isotope of each element and in grains, but is held at 0.13 W/(m K).", "By the fitted force constants, the lowest optical mode at Γ is 19 cm⁻¹, moving the atoms mostly perpendicular to c, with 61% of its kinetic energy on Se (31% on Se2 and 30% on Se1) and 39% on Zr; and the lowest mode of the waves that double the cell, at A, is 14 cm⁻¹, moving the atoms mostly perpendicular to c, with 62% of its kinetic energy on Se (31% on Se2 and 31% on Se1) and 38% on Zr. Under 40 cm⁻¹ the fit can be off by tens of cm⁻¹, and can hide a weak instability.", "At 600 K its phonons are strongly damped. Heat then also shifts their frequencies, which is left out, and can change the value by a third or more.", "A separate calculation of its harmonic spectrum, by frozen waves, found no imaginary mode at its own wavevectors.", "The remaining notes are on the crystal's structure and ground state.", "The crystal's relaxation began in space group Cmc2_1 with 6 atoms in the primitive cell, and ended within 0.03 Å of the higher symmetry of space group P6_3mc.", "The crystal lies 6 meV per atom above another structure of this formula, one from the Materials Project in space group P-3m1.", "At its size, the gap in r²SCAN+rVV10 is typically 20 to 40% too narrow, by our tests, and can be under half the real one."]}, "run_times": {"this_property": ["Drawing of randomly displaced supercells: 1 s on 4 vCPUs (AMD EPYC).", "r²SCAN+rVV10 single point, 98 runs: from 8 s (30 atoms, 10 k-points) to 25 s (30 atoms, 24 k-points) on 16 vCPUs (AMD EPYC), summing to 21 min.", "r²SCAN+rVV10 single point, 30 runs (18 atoms): from 19 s (18 k-points) to 28 s (20 k-points) on 4 vCPUs (AMD EPYC), summing to 12 min.", "r²SCAN DFPT permittivity and Born charges with their ground state (6 atoms, 144 k-points, 588-point k-mesh for the density and further k-points of its own for the field's response): 79 s on 16 vCPUs (AMD EPYC).", "phono3py and FourPhonon, phonon Boltzmann transport with three-phonon scattering and randomly sampled four-phonon processes, after a fit of force constants to given forces (6 atoms, 1,805 three-phonon q-points): 2.5 min on 16 vCPUs (AMD EPYC).", "Together these used 7.5 vCPU-hours."]}}